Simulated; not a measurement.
{"formula": "CaLa3Ni8", "space_group": "R3m", "property": "orbital make-up of the electronic states", "method": {"name": "r²SCAN, with Löwdin's projections of the states", "program": "our DFT code", "known_error": "In our tests on 61 crystals, our DFT code and VASP agreed within 0.05 eV on a centre and 1 point on a share nine times in ten, but another choice of orbitals often changes a share by 10 to 60% of itself, and typically moves a centre by 0.1 eV, or by 0.3 for an early metal's d and 0.7 for a metal's p."}, "notes": ["Our DFT code projects the states on free atoms' orbitals, made orthogonal by Löwdin's method, and our own script averages over energy, so counts and shares are approximate.", "A shell's centre is the mean energy of the middle 80% of its filled states, over all its element's atoms, and its marks are the means around their 10% and 90% points. Its count includes its share of the bonds, so a formally empty shell has one too.", "Energies are from the Fermi level, and states are counted down to −12 eV, or −17 for La 5d. A shell may have gaps between its marks, so its centre is a mean and needn't be a level. Weight in a distant band can pull a mark far out, and the centre too.", "Densities of states are of both spins, and are converged to about 5%, except beside narrow peaks and in dips. Those at the Fermi level are averaged over about 0.1 eV, so beside a steep edge they take in its tail.", "The rest of the states lies in shells that aren't named, such as most elements' outer s, or in no orbital, as between the atoms. Most metals' empty p shells aren't projected on, so their neighbours' counts and shares take in part of that weight.", "The empty d shell of Ca is projected on for the shares, and not for the counts.", "The d shells of Ca and La are wide enough to take in part of the neighbours' states, so their weight in the filled states and at the Fermi level can be too high.", "The f shell of La is empty in the free atom, so its count is mixed in from other states, and its weight in the filled states and at the Fermi level depends much on the projection."], "values": {"filled_shells": {"La 5d": {"electrons_per_atom": 2.7, "centre_eV": -2.71, "lower_mark_eV": -4.7, "upper_mark_eV": -0.7}, "La 4f": {"electrons_per_atom": 0.3, "centre_eV": -1.86, "lower_mark_eV": -3.2, "upper_mark_eV": -0.6}, "Ni 3d": {"electrons_per_atom": 8.9, "centre_eV": -1.83, "lower_mark_eV": -2.9, "upper_mark_eV": -0.8}}, "states_at_the_fermi_level_per_eV_per_atom": 0.59, "mean_states_per_eV_per_atom_in_ranges_from_the_fermi_level": {"−1.5 to 0 eV": 1.71, "−0.3 to 0 eV": 0.8, "0 to 0.3 eV": 0.45, "0 to 1.5 eV": 0.78}, "shares_at_the_fermi_level_percent": {"Ni 3d": 53, "La 5d": 15, "Ca 3d": 2, "La 4f": 2, "the rest": 28}, "states_at_the_fermi_level_per_eV_per_atom_of_its_element": {"Ca 3d": 0.18, "La 5d": 0.36, "La 4f": 0.048, "Ni 3d": 0.47}}, "structure": {"cell": {"a": 5.125, "c": 25.197}, "sites": [["Ca", "3a", 0, 0, 0], ["La", "3a", 0, 0, 0.1233], ["La", "3a", 0, 0, 0.5022], ["La", "3a", 0, 0, 0.6288], ["Ni", "3a", 0, 0, 0.314], ["Ni", "3a", 0, 0, 0.8132], ["Ni", "9b", 0.1661, 0.8339, 0.3961], ["Ni", "9b", 0.1664, 0.8336, 0.8975]], "relaxed_in": "r²SCAN", "starting_structure": "a calculated one from the Alexandria database"}, "ground_state": {"method": "r²SCAN", "program": "our DFT code", "energy_above_hull_meV_per_atom": 17, "magnetic_order": "none"}, "notes_on_the_results": {"notes": ["Within 1.5 eV of the Fermi level the density of states, per eV and atom and averaged over about 0.1 eV, is highest (4.26) at −1.20 eV. It stays above half of that from −2.58 to −1.02 eV, which reaches beyond those 1.5 eV. Within 1.5 eV of the Fermi level it is lowest (0.34) at +0.35 eV."]}, "run_times": {"this_property": ["Our DFT code, r²SCAN single point with density of states, 2 runs (12 atoms, 8×8×8 k-mesh, 15×15×15 k-mesh for the density of states): 66 to 91 s each on 16 vCPUs (AMD EPYC).", "Of these, the runs added for the analysis of the shells (methods run: r²SCAN) used 24 vCPU-minutes.", "Of these, the runs added for the analysis of the Fermi level (methods run: r²SCAN) used 18 vCPU-minutes.", "A calculation may also rest on runs that weren't added for it."]}}